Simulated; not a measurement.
{"formula": "Na2Pb3ThSe6", "space_group": "C2/m", "property": "orbital make-up of the electronic states", "method": {"name": "r²SCAN+rVV10, with Löwdin's projections of the states", "program": "our DFT code", "known_error": "In our tests on 61 crystals, our DFT code and VASP agreed within 0.05 eV on a centre and 1 point on a share nine times in ten, but another choice of orbitals often changes a share by 10 to 60% of itself, and typically moves a centre by 0.1 eV, or by 0.3 for an early metal's d and 0.7 for a metal's p."}, "notes": ["Our DFT code projects the states on free atoms' orbitals, made orthogonal by Löwdin's method, and our own script averages over energy, so counts and shares are approximate.", "A shell's centre is the mean energy of the middle 80% of its filled states, over all its element's atoms, and its marks are the means around their 10% and 90% points. Its count includes its share of the bonds, so a formally empty shell has one too.", "Energies are from the valence-band top, and states are counted down to −12 eV, or −17 for Pb 6s, Pb 6p, Th 6d and Se 4p. A shell may have gaps between its marks, so its centre is a mean and needn't be a level. Weight in a distant band can pull a mark far out, and the centre too.", "The shares of the highest filled and the lowest empty state are means over any states that are degenerate with them. Those within 0.3 eV can differ, since a flatter band nearby can outweigh that state.", "In reality the 5f states of Th are much changed by spin–orbit coupling and by correlation, which are left out, so their figures are only a rough guide.", "The rest of the states lies in shells that aren't named, such as most elements' outer s, or in no orbital, as between the atoms. Most metals' empty p shells aren't projected on, so their neighbours' counts and shares take in part of that weight.", "The d shell of Th is wide enough to take in part of the neighbours' states, so its weight in the filled states can be too high.", "The f shell of Th is empty in the free atom, so its count is mixed in from other states, and its weight in the filled states depends much on the projection.", "r²SCAN puts the empty f levels of Th too low, so their share of the lowest empty states can be too high.", "These states are calculated without spin–orbit coupling, which would split Pb 6p, Se 4p, Th 5f and Th 6d.", "The remaining notes are on the crystal's structure and ground state.", "The gap in r²SCAN+rVV10 is typically 20 to 30% too narrow, by our tests.", "With spin–orbit coupling a gap in r²SCAN+rVV10 is usually too narrow, so it needn't be nearer the real one than the gap without."], "structure": {"cell": {"a": 7.393, "b": 12.782, "c": 7.5, "beta": 108.84}, "sites": [["Na", "4g", 0, 0.1673, 0], ["Pb", "2c", 0, 0, 0.5], ["Pb", "4h", 0, 0.3339, 0.5], ["Th", "2b", 0, 0.5, 0], ["Se", "4i", 0.261, 0, 0.2454], ["Se", "8j", 0.24, 0.3402, 0.2363]], "relaxed_in": "r²SCAN+rVV10", "starting_structure": "a calculated one from the Alexandria database"}, "values": {"filled_shells": {"Pb 6s": {"electrons_per_atom": 2.0, "centre_eV": -7.05, "lower_mark_eV": -8.9, "upper_mark_eV": -1.1}, "Pb 6p": {"electrons_per_atom": 1.5, "centre_eV": null, "lower_mark_eV": null, "upper_mark_eV": -1.7}, "Th 6d": {"electrons_per_atom": 2.3, "centre_eV": null, "lower_mark_eV": null, "upper_mark_eV": -1.0}, "Th 5f": {"electrons_per_atom": 0.6, "centre_eV": -1.35, "lower_mark_eV": -3.4, "upper_mark_eV": -0.5}, "Se 4p": {"electrons_per_atom": 4.7, "centre_eV": -1.99, "lower_mark_eV": -3.8, "upper_mark_eV": -0.8}}, "shares_within_0.3_eV_of_the_valence_band_top_percent": {"Se 4p": 72, "Pb 6s": 16, "Th 5f": 7, "Th 6d": 2, "Pb 6p": 1, "the rest": 2}, "shares_within_0.3_eV_of_the_conduction_band_bottom_percent": {"Pb 6p": 51, "Th 5f": 8, "Th 6d": 7, "Se 4p": 7, "the rest": 27}, "shares_of_the_highest_filled_state_percent": {"Se 4p": 71, "Pb 6s": 17, "Th 5f": 9, "the rest": 2}, "shares_of_the_lowest_empty_state_percent": {"Pb 6p": 56, "Th 6d": 6, "Se 4p": 1, "the rest": 37}}, "ground_state": {"method": "r²SCAN+rVV10", "program": "our DFT code", "energy_above_hull_meV_per_atom": 11, "magnetic_order": "none"}, "notes_on_the_results": {"notes": ["Part of Pb 6p lies far down, among the s bands, which pull its lower mark down to −11.6 eV, and can pull its centre too, which comes out at −3.67 eV, so neither is given as a value.", "Part of Th 6d lies far down, among the s bands, which pull its lower mark down to −12.0 eV, and can pull its centre too, which comes out at −3.49 eV, so neither is given as a value."]}, "run_times": {"this_property": ["Our DFT code, r²SCAN+rVV10 single point with density of states (12 atoms, 4×4×4 k-mesh, 648-point k-mesh for the density of states): 55 s on 16 vCPUs (Intel Xeon)."]}}